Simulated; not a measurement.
{"formula": "VOI2Br", "space_group": "C2/m", "property": "band gap", "method": {"name": "HSE06, without phonons or spin–orbit coupling", "program": "dft", "known_error": "In our tests HSE06 left no gap in two magnets that are measured to have one of about 1 eV or more."}, "notes": ["The calculation keeps the crystal's symmetry, so it could miss a gap that needs orbitals or charges to order, or atoms to pair.", "The remaining notes are on the crystal's structure and ground state.", "Without a U, r²SCAN+rVV10 can turn an insulating oxide or halide with moments into a metal.", "r²SCAN+rVV10 can give a metal moments that are too large, or that the real one lacks, and can choose the wrong order."], "caution": "Some of these results are doubtful; see the notes after them.", "structure": {"cell": {"a": 14.132, "b": 3.541, "c": 11.946, "beta": 117.19}, "sites": [["V", "4i", 0.1278, 0, 0.1957], ["O", "4i", 0.3875, 0, 0.8166], ["I", "4i", 0.1018, 0, 0.4004], ["I", "4i", 0.109, 0, 0.9517], ["Br", "4i", 0.3134, 0, 0.2873]], "relaxed_in": "r²SCAN+rVV10", "starting_structure": "a calculated one from the Open Quantum Materials Database"}, "values": {"band_gap_eV": 0.0, "sizes_of_the_largest_moments_within_atomic_spheres_μB": {"V": 0.82, "I": 0.11}}, "ground_state": {"method": "r²SCAN+rVV10", "program": "dft", "energy_above_hull_meV_per_atom": 126, "band_gap_eV": 0.0, "band_gap_with_spin_orbit_eV": 0.0, "magnetic_order": "ferromagnetic"}, "notes_on_the_results": {"notes": ["Neither spin has a gap at the Fermi level in HSE06.", "HSE06's run for the gap ends with other moments than the ground state's: the net moment per formula unit goes from 0.38 to 1.33 μB."]}, "run_times": {"this_property": ["HSE06 single point with band energies, 2 runs (10 atoms, 54 k-points, bands at 9 k-points, spin-polarised): 74 s to 3.1 min each on 16 vCPUs.", "PBEsol+U single point, 2 runs (10 atoms, 16 k-points, spin-polarised): 8 to 17 s each on 4 vCPUs (Intel Xeon).", "PBEsol+U search for the lowest filling of the orbitals (10 atoms, 16 k-points, spin-polarised, light settings): 14 s on 4 vCPUs (Intel Xeon).", "Together these used 72 vCPU-minutes."]}}